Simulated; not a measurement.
{"formula": "CaSe", "space_group": "Fm-3m", "property": "a first look at the phonon spectrum and its stability", "method": {"name": "harmonic phonons in a learned potential, starting from the crystal as relaxed in r²SCAN+rVV10", "program": "the learned potential PET-OMat", "settings": {"potential": "PET-OMat"}, "run_in": "PET-OMat", "by_quantity": ["standard entropy: PET-OMat, harmonic, on a structure that the potential relaxed and DFT didn't, at 298 K", "heat capacity: PET-OMat, harmonic, at constant volume, on a structure that the potential relaxed and DFT didn't, at 298 K", "highest phonon at Γ without LO–TO splitting: PET-OMat, harmonic, on a structure that the potential relaxed and DFT didn't"], "in_general": "The potential, and not DFT, relaxes the crystal. Force constants come from moving each atom in a supercell. A potential has no electric fields or spins, so the LO–TO splitting is missing. In PET-MAD, 14 of 217 non-magnetic crystals known at room temperature have imaginary modes, and nine in ten of the stable ones' entropies lie within 8% of measured ones (CRC Handbook; Robie and Hemingway, 1995). The potential gives the forces, and no DFT is run. Our own scripts relax the crystal, and find the force constants and frequencies at the calculated wavevectors. phonopy interpolates, and the scripts sum over its modes."}, "notes": ["Dispersion: every mode's frequency in cm⁻¹ along three lines from Γ, in the reciprocal axes of the conventional cell, up to the wave that doubles the primitive cell. A point with * is interpolated."], "values": {"has_no_imaginary_phonon_by_a_learned_potential": true, "lowest_optical_phonon_at_Γ_(negative_if_imaginary)_by_a_learned_potential_in_cm⁻¹": 169, "highest_phonon_at_Γ_without_the_LO_shift_by_a_learned_potential_in_cm⁻¹": 169, "lowest_phonon_among_the_waves_that_double_the_cell_(negative_if_imaginary)_by_a_learned_potential_in_cm⁻¹": 82, "most_imaginary_phonon_(negative_or_0_if_there_is_none)_by_a_learned_potential_in_cm⁻¹": 0, "top_of_the_phonon_spectrum_by_a_learned_potential_in_cm⁻¹": 255, "mean_phonon_frequency_by_a_learned_potential_in_cm⁻¹": 143, "ratio_of_the_lowest_phonon_gap's_upper_edge_to_its_lower_(1_if_there_is_no_gap)_by_a_learned_potential": 1, "zero-point_energy_by_a_learned_potential_in_meV_per_atom": 26.6, "vibrational_entropy_at_298_K_by_a_learned_potential_in_J/(K·mol_of_atoms)": 36.2, "harmonic_heat_capacity_at_298_K_by_a_learned_potential_in_J/(K·mol_of_atoms)": 23.9}, "structure": {"cell": {"a": 5.909}, "sites": [["Ca", "4a", 0, 0, 0], ["Se", "4b", 0.5, 0.5, 0.5]], "relaxed_in": "r²SCAN+rVV10", "starting_structure": "a measured one from the Crystallography Open Database"}, "notes_on_the_results": {"notes": ["Harmonic phonons in the learned potential PET-OMat, which learned PBE, from moving each atom in a supercell at least 20 Å across. The potential itself relaxed the crystal, to 26.57 Å³ per atom, and every value here is for that structure, which DFT didn't relax. The potential has no electric fields, so a polar insulator's LO–TO splitting is missing, and the top of its spectrum may be too low.", "Stability: no mode is imaginary at the wavevectors that were calculated, and the interpolation finds none between them, though it can miss a weak instability to a uniform strain.", "At Γ the optical modes are at 169 (×3) cm⁻¹. The whole spectrum's top is 255 cm⁻¹.", "On the zone's boundary, where a wave doubles the cell, the lowest mode at each point is 82 cm⁻¹ at X and 114 cm⁻¹ at L. The softest has 71% of its kinetic energy on Se and 29% on Ca, and moves the atoms mostly across the wavevector. Se moves furthest.", "The spectrum has no gap wider than 6 cm⁻¹.", "The mean frequency is 143 cm⁻¹. By element it is 165 for Ca and 121 for Se. At 298 K the root-mean-square displacement along one axis is 0.101 Å for Ca and 0.094 Å for Se.", "The zero-point energy is 26.6 meV per atom, and the vibrational free energy, with it, is −31 meV per atom at 298 K, −174 at 600 K and −423 at 1000 K. At 298 K the entropy is 36.2 and the heat capacity at constant volume 23.9 J/(K·mol of atoms), which is 96% of 3R. These leave out anharmonicity, thermal expansion and any part of the electrons or spins.", "Along (ζ, 0, 0), ζ = 0: 0 (×3), 169 (×3); ζ = 1/4*: 41 (×2), 68, 173 (×2), 215; ζ = 1/2: 62 (×2), 125, 172 (×2), 205; ζ = 3/4*: 77 (×2), 137, 172 (×2), 179; ζ = 1: 82 (×2), 119, 174 (×2), 184.", "Along (ζ, ζ, 0), ζ = 0: as above; ζ = 1/4: 51, 64, 89, 163, 171, 246; ζ = 1/2: 91, 112, 141, 145, 176, 218; ζ = 3/4: 99, 113, 121, 162, 181, 191; ζ = 1: 82 (×2), 119, 174 (×2), 184.", "Along (ζ, ζ, ζ), ζ = 0: as above; ζ = 1/8*: 40 (×2), 55, 169 (×2), 219; ζ = 1/4*: 73 (×2), 102, 164 (×2), 255; ζ = 3/8*: 100 (×2), 140, 153 (×2), 247; ζ = 1/2: 114 (×2), 145 (×2), 152, 247."]}, "run_times": {"this_calculation": ["The learned potential PET-OMat, relaxation, and finite-displacement phonons in a supercell (256 atoms, 12 displacements): 14 s on 4 vCPUs (AMD EPYC).", "phonopy, phonon spectrum and thermal properties from given force constants (2 atoms): 2 s on 4 vCPUs (AMD EPYC).", "phonopy, phonon dispersion from given force constants (2 atoms): 2 s on 4 vCPUs (AMD EPYC).", "Together these used 72 vCPU-seconds."]}}